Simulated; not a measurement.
{"formula": "Ni2Al2Si", "space_group": "P-3m1", "property": "Bader charges", "method": {"name": "r²SCAN, with Bader's analysis of the density", "program": "our DFT code", "known_error": "In our tests on over 100 crystals, our DFT code's and VASP's mean charges of an element differed by 0.01 e in the median, and by about 0.3 e at most, in perchlorates, where our DFT code's match a calculation with all the electrons."}, "notes": ["A Bader charge is not an oxidation state: in a salt it's usually smaller, and in an alloy it also counts how the atoms share the space.", "Our own script averages the atoms' charges, and gives any maximum of the density on a bond between two like atoms of a non-metal or metalloid to those atoms.", "Electrons between the atoms, as in an electride, count as an atom's unless the density has a maximum there."], "values": {"mean_charges_e": {"Ni": -1.91, "Al": 1.9, "Si": 0.02}, "mean_basin_volumes_Å3": {"Ni": 18.6, "Al": 6.6, "Si": 14.2}}, "structure": {"cell": {"a": 3.9, "c": 4.904}, "sites": [["Ni", "2d", "1/3", "2/3", 0.1465], ["Al", "2d", "1/3", "2/3", 0.6481], ["Si", "1a", 0, 0, 0]], "relaxed_in": "r²SCAN", "starting_structure": "a calculated one from the Alexandria database"}, "ground_state": {"method": "r²SCAN", "program": "our DFT code", "energy_above_hull_meV_per_atom": 15, "magnetic_order": "none"}, "notes_on_the_results": {"notes": ["The remaining notes are on the crystal's structure and ground state.", "The crystal lies 15 meV per atom above another structure of this formula, one from our own calculations in space group P3m1."]}, "run_times": {"this_property": ["Our DFT code, r²SCAN single point with Bader charges (5 atoms, 1,690 k-points): 14 s on 4 vCPUs (AMD EPYC)."]}}